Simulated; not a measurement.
{"formula": "FeNi6Pt", "space_group": "P-6m2", "property": "magnetocrystalline anisotropy and orbital moments", "method": {"name": "r²SCAN with spin–orbit coupling, in the projected form, by second variation, summed by tetrahedra", "program": "dft", "known_error": "On 20 ferromagnetic metals in our tests, given their measured structures and orders, it had the measured easy direction for 16 and the anisotropy constant within a factor of two for 10, but another order can reverse its sign. r²SCAN has no unique form for spins that can tilt. On 60 random magnets with small cells, in the DFT code but with smearing, older PAW data and coarser k-meshes, the spin–orbit part in its multicollinear form, which we trust less, differed from the projected form's by a median of 21%, and had the other sign for 6. In the projected form, second variation came within 10% of self-consistent runs for 56 of the 58 of those that had both."}, "notes": ["The anisotropy field is 2K/M, the magnetic hardness is √(K/μ₀M²), and the bound on the energy product is for a coercivity as large as that field.", "The anisotropy is for 0 K, and includes the dipolar energy. We haven't tested the orbital moments against measurements.", "An element's sites are numbered as they come in the structure.", "The remaining notes are on the crystal's structure and ground state.", "r²SCAN puts the magnetic metals Cr, Fe and Co too low in energy beside many of their compounds, so one that has been made can seem unstable, most of all where that element is among its competing phases.", "r²SCAN can give a metal moments that are too large, or that the real one lacks, and can choose the wrong order."], "caution": "Some of these results are doubtful; see the notes after them.", "values": {"anisotropy_constant_MJ_per_m3": 0.54, "anisotropy_energy_meV_per_magnetic_atom": 0.044, "easy_axis": "c", "direction_is_clear_of_the_k_point_error": true, "anisotropy_field_T": 1.3, "magnetic_hardness_parameter": 0.8, "bound_on_the_energy_product_kJ_per_m3": 212, "spin_magnetisation_T": 1.03, "orbital_moments_μB": {"spins along c": {"Fe": 0.052, "Ni1": 0.047, "Ni2": 0.037, "Pt": 0.119}, "spins along a": {"Fe": 0.06, "Ni1": 0.025, "Ni2": 0.045, "Pt": 0.137}}}, "structure": {"cell": {"a": 5.059, "c": 4.116}, "sites": [["Fe", "1a", 0, 0, 0], ["Ni", "3j", 0.5027, 0.4973, 0], ["Ni", "3k", 0.8306, 0.1694, 0.5], ["Pt", "1d", "1/3", "2/3", 0.5]], "relaxed_in": "r²SCAN", "starting_structure": "a calculated one from the Alexandria database"}, "ground_state": {"method": "r²SCAN", "program": "dft", "energy_above_hull_meV_per_atom": 61, "magnetic_order": "ferromagnetic"}, "notes_on_the_results": {"notes": ["Spin–orbit coupling is added to the collinear state by second variation. In r²SCAN the spin moments within atomic spheres are Fe 3.25, Ni1 0.85, Ni2 0.81, Pt 0.39 μB. The magnetic atoms are taken to be those of Fe, Ni1 and Ni2.", "The easy axis is c. Spins at right angles to it, along a, cost 0.044 meV per magnetic atom more, so K = 0.54 MJ/m³, to within about 0.24 from the k-points and how they are summed.", "In meV per magnetic atom, the energy along a less that along c is made of +0.0076 from spin–orbit coupling in second variation with smearing, +0.0362 from removing the smearing and +0.0001 from the dipolar fields between the atoms (without a sample's shape). Half the change in each element's spin–orbit energy is Fe −0.0234, Ni +0.1304, Pt −0.1016. That splits what two elements cause together equally between them, and would add up to the first part if second order were exact. The shares leave out what removing the smearing adds, so they are at best a rough guide to which element causes the anisotropy.", "Orbital moments are means over a site's atoms, projected on orthogonalised (Löwdin) atomic orbitals, in second variation, and positive where parallel to the atom's spin.", "The elements' parts nearly cancel, so second variation may be far off a self-consistent result.", "The dipolar part is summed over the spin density of the run without spin–orbit coupling. It leaves out each atom's field on itself, taking an atom to be all the points that lie nearest to it.", "In its projected form, r²SCAN sees the spin density only along the direction that is being tested, so a tilt of the spins away from that direction has no exchange field.", "The finest k-mesh has 15,552 points. The directions' energies are summed on it by tetrahedra, which have no smearing but converge more slowly with the k-mesh. The density, the spin and orbital moments and the elements' shares have a Gaussian smearing of 0.1 eV. The PAW data and the cutoff, of 627 eV, are the defaults of the DFT code."]}, "run_times": {"this_property": ["r²SCAN single point (8 atoms, 576 k-points, spin-polarised): 27 s on 4 vCPUs (Intel Xeon).", "NumPy and SciPy, dipolar sum over the spin density: 4 s on 4 vCPUs (Intel Xeon).", "r²SCAN single point with force-theorem magnetic anisotropy, continued from the converged state, 2 runs (8 atoms, 576 k-points, spin-polarised): 3.1 min (4,608-point k-mesh for the non-self-consistent bands) and 7.0 min (15,552-point k-mesh for the non-self-consistent bands) on 4 vCPUs (Intel Xeon).", "Together these used 42 vCPU-minutes."]}}